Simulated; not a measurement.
{"formula": "BiGaSeO6", "space_group": "P-31c", "property": "spin–orbit splittings at the band edges", "method": {"name": "r²SCAN with spin–orbit coupling", "program": "dft", "known_error": "In our tests on 11 semiconductors with no atom heavier than tellurium, r²SCAN's split-off energies were typically 5% under the measured ones (in Carrier and Wei, arXiv:cond-mat/0403409), while its gaps are usually too narrow, and its spin splittings have had only one test against measurement (Sakano et al., arXiv:1205.3005)."}, "notes": ["The bands, and so the gap, were made self-consistent with spin–orbit coupling, with no atom moved.", "The crystal has an inversion, which with time reversal keeps every level twofold, so no band's spins are split.", "Coordinates of k are in the reciprocal axes of the conventional cell.", "The remaining notes are on the crystal's structure and ground state.", "With spin–orbit coupling a gap in r²SCAN is usually too narrow, so it needn't be nearer the real one than the gap without."], "values": {"r²SCAN_gap_without_the_coupling_eV": 2.24, "r²SCAN_gap_with_the_coupling_eV": 1.94, "valence_top_at": "near k = (0.33, 0.33, 0.33)", "conduction_bottom_at": "Γ", "valence_spin_splitting_meV": 0, "valence_spin_splitting_coefficient_α_eV_Å": 0, "conduction_spin_splitting_meV": 0, "conduction_spin_splitting_coefficient_α_eV_Å": 0}, "structure": {"cell": {"a": 5.015, "c": 9.937}, "sites": [["Bi", "2b", 0, 0, 0], ["Ga", "2c", "1/3", "2/3", 0.25], ["Se", "2d", "2/3", "1/3", 0.25], ["O", "12i", 0.0238, 0.3875, 0.6459]], "relaxed_in": "r²SCAN", "starting_structure": "a calculated one from the Alexandria database"}, "ground_state": {"method": "r²SCAN", "program": "dft", "energy_above_hull_meV_per_atom": 58, "magnetic_order": "none"}, "notes_on_the_results": {"notes": ["Without the coupling, neither edge is a threefold level that lies clear of the other bands, so no split-off energy is given.", "The remaining notes are on the crystal's structure and ground state.", "Without spin–orbit coupling, a wide gap in r²SCAN of an oxide of Bi is typically within about 10% of the measured edge of absorption."]}, "run_times": {"this_property": ["r²SCAN+SOC single point with band energies (18 atoms, 48 k-points, with a search for the band edges over many further k-points): 15 s on 16 vCPUs (AMD EPYC)."]}}